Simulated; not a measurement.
{"formula": "Ca4Ir8As7", "space_group": "P2_1/m", "property": "electric field gradients and quadrupole couplings", "method": {"name": "r²SCAN", "program": "dft", "known_error": "These runs use's own PAW data, which differ from the ground state's."}, "notes": ["The gradients are for atoms at rest. Vzz is the tensor's principal value of largest size. A coupling is the size of eQVzz/h, for the isotope's tabulated quadrupole moment Q (Stone, IAEA, INDC(NDS)-0833, 2021). A site's number counts its element's sites in the structure's order.", "Spin–orbit coupling is left out, which can move the gradients at and beside Ir. In our tests it moved some heavy elements' by next to nothing, and Bi's in Bi₂Se₃ by over half."], "caution": "Some of these results are doubtful; see the notes after them.", "values": {"sites": {"Ca1": {"Vzz_1e21_V_per_m2": 0.77, "asymmetry": 0.42, "isotope": "43Ca", "quadrupole_coupling_size_MHz": 0.764, "highest_NQR_line_MHz": 0.161}, "Ca2": {"Vzz_1e21_V_per_m2": -1.66, "asymmetry": 0.3, "isotope": "43Ca", "quadrupole_coupling_size_MHz": 1.64, "highest_NQR_line_MHz": 0.348}, "Ca3": {"Vzz_1e21_V_per_m2": -1.66, "asymmetry": 0.26, "isotope": "43Ca", "quadrupole_coupling_size_MHz": 1.64, "highest_NQR_line_MHz": 0.348}, "Ca4": {"Vzz_1e21_V_per_m2": -1.23, "asymmetry": 0.33, "isotope": "43Ca", "quadrupole_coupling_size_MHz": 1.21, "highest_NQR_line_MHz": 0.257}, "Ir1": {"Vzz_1e21_V_per_m2": 7.73, "asymmetry": 0.04, "Vzz_axis": "at 41° to its shortest bond (to As)", "isotope": "191Ir", "quadrupole_coupling_size_MHz": 152, "highest_NQR_line_MHz": 76.2}, "Ir2": {"Vzz_1e21_V_per_m2": 35.8, "asymmetry": 0.29, "Vzz_axis": "along b", "isotope": "191Ir", "quadrupole_coupling_size_MHz": 706, "highest_NQR_line_MHz": 358}, "Ir3": {"Vzz_1e21_V_per_m2": 9.09, "asymmetry": 0.89, "Vzz_axis": "towards a neighbouring As", "isotope": "191Ir", "quadrupole_coupling_size_MHz": 179, "highest_NQR_line_MHz": 101}, "Ir4": {"Vzz_1e21_V_per_m2": 3.53, "asymmetry": 0.34, "Vzz_axis": "towards a neighbouring As", "isotope": "191Ir", "quadrupole_coupling_size_MHz": 69.6, "highest_NQR_line_MHz": 35.5}, "Ir5": {"Vzz_1e21_V_per_m2": 7.7, "asymmetry": 0.43, "Vzz_axis": "at 62° to its shortest bond (to As)", "isotope": "191Ir", "quadrupole_coupling_size_MHz": 152, "highest_NQR_line_MHz": 78.2}, "Ir6": {"Vzz_1e21_V_per_m2": 13.6, "asymmetry": 0.78, "Vzz_axis": "along a", "isotope": "191Ir", "quadrupole_coupling_size_MHz": 268, "highest_NQR_line_MHz": 147}, "Ir7": {"Vzz_1e21_V_per_m2": -9.76, "asymmetry": 0.62, "Vzz_axis": "along b", "isotope": "191Ir", "quadrupole_coupling_size_MHz": 193, "highest_NQR_line_MHz": 102}, "Ir8": {"Vzz_1e21_V_per_m2": 5.32, "asymmetry": 0.54, "Vzz_axis": "at 56° to its shortest bond (to As)", "isotope": "191Ir", "quadrupole_coupling_size_MHz": 105, "highest_NQR_line_MHz": 55.0}, "As1": {"Vzz_1e21_V_per_m2": -8.27, "asymmetry": 0.21, "isotope": "75As", "quadrupole_coupling_size_MHz": 62.2, "highest_NQR_line_MHz": 31.3}, "As2": {"Vzz_1e21_V_per_m2": -5.7, "asymmetry": 0.32, "isotope": "75As", "quadrupole_coupling_size_MHz": 42.9, "highest_NQR_line_MHz": 21.8}, "As3": {"Vzz_1e21_V_per_m2": 9.89, "asymmetry": 0.11, "isotope": "75As", "quadrupole_coupling_size_MHz": 74.4, "highest_NQR_line_MHz": 37.3}, "As4": {"Vzz_1e21_V_per_m2": 9.29, "asymmetry": 0.67, "isotope": "75As", "quadrupole_coupling_size_MHz": 69.8, "highest_NQR_line_MHz": 37.5}, "As5": {"Vzz_1e21_V_per_m2": -6.26, "asymmetry": 0.25, "isotope": "75As", "quadrupole_coupling_size_MHz": 47.0, "highest_NQR_line_MHz": 23.8}, "As6": {"Vzz_1e21_V_per_m2": -3.09, "asymmetry": 0.66, "isotope": "75As", "quadrupole_coupling_size_MHz": 23.2, "highest_NQR_line_MHz": 12.4}, "As7": {"Vzz_1e21_V_per_m2": 4.15, "asymmetry": 0.02, "isotope": "75As", "quadrupole_coupling_size_MHz": 31.2, "highest_NQR_line_MHz": 15.6}}}, "structure": {"cell": {"a": 12.969, "b": 4.08, "c": 13.518, "beta": 98.28}, "sites": [["Ca", "2e", 0.0146, 0.25, 0.2094], ["Ca", "2e", 0.601, 0.25, 0.7029], ["Ca", "2e", 0.7139, 0.25, 0.0665], ["Ca", "2e", 0.7884, 0.25, 0.394], ["Ir", "2e", 0.0551, 0.25, 0.4521], ["Ir", "2e", 0.1646, 0.25, 0.7707], ["Ir", "2e", 0.2214, 0.25, 0.0997], ["Ir", "2e", 0.421, 0.25, 0.5019], ["Ir", "2e", 0.4854, 0.25, 0.9272], ["Ir", "2e", 0.5545, 0.25, 0.2198], ["Ir", "2e", 0.8417, 0.25, 0.639], ["Ir", "2e", 0.9246, 0.25, 0.9724], ["As", "2e", 0.0304, 0.25, 0.6282], ["As", "2e", 0.1089, 0.25, 0.9345], ["As", "2e", 0.2443, 0.25, 0.4202], ["As", "2e", 0.3477, 0.25, 0.7799], ["As", "2e", 0.4041, 0.25, 0.0851], ["As", "2e", 0.5599, 0.25, 0.3987], ["As", "2e", 0.809, 0.25, 0.8106]], "relaxed_in": "r²SCAN", "starting_structure": "a measured one from the Crystallography Open Database"}, "ground_state": {"method": "r²SCAN", "program": "dft", "energy_above_hull_meV_per_atom": 0, "magnetic_order": "none"}, "notes_on_the_results": {"notes": ["By Löwdin's projections in the DFT code, Ir2's d orbitals hold 8.28 electrons, and dxy + dx²−y² − (dxz + dyz)/2 − dz² is −0.28, with z along the axis of Vzz; Ir6's d orbitals hold 8.14 electrons, and dxy + dx²−y² − (dxz + dyz)/2 − dz² is −0.18, with z along the axis of Vzz; Ir7's d orbitals hold 8.13 electrons, and dxy + dx²−y² − (dxz + dyz)/2 − dz² is +0.05, with z along the axis of Vzz. These counts move charge from anions to cations, so they compare only between sites with like neighbours, and to about 0.03 electron. A positive imbalance makes Vzz more positive, but uneven p orbitals, which aren't counted, often outweigh it.", "The gradient at Ir1, Ir2, Ir3, Ir4, Ir5, Ir6, Ir7 and Ir8 is less sure than the known error says.", "At Ca1, Ca2, Ca3, Ca4, As1, As2, As3, As4, As5, As6 and As7, a coarser mesh of k-points may change the gradient by up to a quarter, or by 0.04 × 10²¹ V/m² where it is small.", "Where the asymmetry is near 1, Vzz's sign and axis say little."]}, "run_times": {"this_property": ["r²SCAN single point with electric field gradients (38 atoms, 144 k-points): 2.3 min on 16 vCPUs (Intel Xeon).", "r²SCAN single point with electric field gradients on a coarser k-mesh as a check (38 atoms, 84 k-points): 2.0 min on 16 vCPUs (Intel Xeon).", "r²SCAN single point (38 atoms, 126 k-points): 2.0 min on 16 vCPUs (AMD EPYC).", "Together these used 1.7 vCPU-hours."]}}